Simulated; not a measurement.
{"formula": "Fe2NiCu", "space_group": "P4mm", "property": "Bader charges", "method": {"name": "r²SCAN, with Bader's analysis of the density", "program": "our DFT code", "known_error": "In our tests on over 100 crystals, our DFT code's and VASP's mean charges of an element differed by 0.01 e in the median, and by about 0.3 e at most, in perchlorates, where our DFT code's match a calculation with all the electrons."}, "notes": ["Sites are numbered by element in the order of the structure's list, and are given only where an element's atoms differ by 0.05 e or more.", "A Bader charge is not an oxidation state: in a salt it's usually smaller, and in an alloy it also counts how the atoms share the space.", "Our own script averages the atoms' charges, and gives any maximum of the density on a bond between two like atoms of a non-metal or metalloid to those atoms.", "Electrons between the atoms, as in an electride, count as an atom's unless the density has a maximum there.", "The remaining notes are on the crystal's structure and ground state.", "r²SCAN puts the magnetic metals Cr, Fe and Co too low in energy beside many of their compounds, so one that has been made can seem unstable, most of all where that element is among its competing phases.", "r²SCAN can give a metal moments that are too large, or that the real one lacks, and can choose the wrong order."], "structure": {"cell": {"a": 2.495, "c": 7.362}, "sites": [["Fe", "1a", 0, 0, 0], ["Fe", "1b", 0.5, 0.5, 0.2624], ["Ni", "1a", 0, 0, 0.5022], ["Cu", "1b", 0.5, 0.5, 0.7429]], "relaxed_in": "r²SCAN", "starting_structure": "a calculated one from the Alexandria database"}, "values": {"mean_charges_e": {"Fe": 0.16, "Ni": -0.2, "Cu": -0.12}, "charges_of_unlike_sites_e": {"Fe1": 0.14, "Fe2": 0.19}, "mean_basin_volumes_Å3": {"Fe": 11.5, "Ni": 11.4, "Cu": 11.5}}, "ground_state": {"method": "r²SCAN", "program": "our DFT code", "energy_above_hull_meV_per_atom": 86, "magnetic_order": "ferromagnetic"}, "run_times": {"this_property": ["Our DFT code, r²SCAN single point with Bader charges (4 atoms, 4,332 k-points, spin-polarised): 3.8 min on 4 vCPUs (Intel Xeon)."]}}